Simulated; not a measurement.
{"formula": "Ca2Pt4P3", "space_group": "I-4m2", "property": "relaxed structure and formation energy", "method": {"name": "r²SCAN", "program": "our DFT code", "known_error": "On compounds other than oxides and halides in our tests, it missed measured formation enthalpies by 0.06 eV per atom and volumes by 1.6% on average. Its competing phases and elements may have used any of our builds. Put on one zero, their energies agreed within 0.13 meV per atom in nine of ten, but about one magnetic run in fifty ended in another state."}, "notes": ["A learned potential took the relaxation's first steps, and DFT finished it. No distortion of lower symmetry was looked for, except any that an order of spins or orbitals brings, so the crystal may be unstable against one.", "The values with spin–orbit coupling rest on a further run, with no atom moved. All the others leave it out. In our tests on six compounds, our DFT code and VASP differed by 0.01 eV per atom on average in the coupling's effect on the formation energy.", "The hull is built from a list of measured and predicted phases of these elements, in the same method. Most of those were relaxed by a learned potential and then loosely by DFT, which in a few left the potential's cell as it was.", "In our tests the cohesive energies of 22 transition metals missed by 0.4 eV per atom on average, and a compound carries its elements' errors in proportion.", "The states at the Fermi level are averaged over about 0.1 eV.", "A label such as Pt1 counts that element's sites, in the structure's order.", "The formation energy is relative to fcc Ca, fcc Pt and black P (measured enthalpies usually start from red P or else from white P, which lies higher).", "Our list of phases has no other structure of this formula, so none was compared."], "caution": "Some of these results are doubtful; see the notes after them.", "values": {"formation_energy_eV_per_atom": -1.066, "energy_above_hull_meV_per_atom": 12, "cohesive_energy_eV_per_atom": 5.18, "band_gap_eV": 0.0, "states_at_fermi_level_per_eV_per_atom": 0.58, "unenhanced_sommerfeld_coefficient_mJ_per_K2_per_mol_of_atoms": 1.36, "density_g_per_cm3": 9.86, "volume_Å3_per_atom": 17.84, "magnetic_order": "none", "formation_energy_with_spin_orbit_eV_per_atom": -1.038, "band_gap_with_spin_orbit_eV": 0.0, "states_at_fermi_level_with_spin_orbit_per_eV_per_atom": 0.55, "dimensions_of_bonding": 3, "is_polar": false, "nearest_neighbours_Å": {"Pt–P": 2.28, "Ca–P": 3.08}, "neighbours": {"Ca": "6 P (2 at 3.08 and 4 at 3.09 Å) and 8 Pt (4 at 3.16 and 4 at 3.20 Å) [CaP₆ trigonal prism]", "Pt1": "3 P (1 at 2.28 and 2 at 2.31 Å) [PtP₃ trigonal plane]", "Pt2": "4 P at 2.49 Å, 4 Pt at 2.90 Å and 4 Ca at 3.20 Å", "P1": "4 Pt at 2.31 Å and 4 Ca at 3.08 Å [distorted PPt₄Ca₄ triangular dodecahedron]", "P2": "5 Pt (1 at 2.28 and 4 at 2.49 Å) and 4 Ca at 3.09 Å"}, "lowest_mixture_of_other_formulas": [{"formula": "CaPt3P", "space_group": "P4/nmm", "share_of_atoms": 0.389, "formation_energy_eV_per_atom": -0.967, "structure_is_by_analogy": true}, {"formula": "CaPtP", "space_group": "Pmc2_1", "share_of_atoms": 0.367, "formation_energy_eV_per_atom": -1.29, "structure_is_from": "the Materials Project"}, {"formula": "CaPt4P6", "space_group": "C2/c", "share_of_atoms": 0.244, "formation_energy_eV_per_atom": -0.937, "structure_is_by_analogy": true}], "energy_above_that_mixture_meV_per_atom": 12}, "structure": {"cell": {"a": 4.106, "c": 19.044}, "sites": [["Ca", "4e", 0, 0, 0.1292], ["Pt", "4e", 0, 0, 0.306], ["Pt", "4f", 0, 0.5, 0.5], ["P", "2c", 0, 0.5, 0.25], ["P", "4e", 0, 0, 0.4258]], "relaxed_in": "r²SCAN", "before_relaxation": {"source": "a calculated one, made by putting other elements into a structure from the Materials Project or the Crystallography Open Database and relaxing it with the learned potential PET-OMat", "space_group": "I-4m2", "cell": {"a": 4.131, "c": 19.166}, "sites": [["Ca", "4e", 0, 0, 0.1304], ["Pt", "4e", 0, 0, 0.3059], ["Pt", "4f", 0, 0.5, 0.5017], ["P", "2c", 0, 0.5, 0.25], ["P", "4e", 0, 0, 0.4258]]}}, "notes_on_the_results": {"notes": ["In a separate calculation of its elastic constants at 0 K, a strain lowered the structure's energy, so it came out mechanically unstable. These values are for it undistorted.", "Through its 6 P, Ca shares faces with 2 Ca, edges with 2 Ca and 9 Pt, and corners with 8 Ca (Ca–P–Ca 124 to 140°) and 10 Pt. Through its 3 P, Pt1 shares edges with 5 Ca, and corners with 2 Ca and 10 Pt (Pt–P–Pt 102 to 125°). Through its 4 P, Pt2 shares edges with 4 Ca and 6 Pt, and corners with 8 Ca and 4 Pt (Pt–P–Pt 125°).", "The relaxed crystal is itself among the listed phases, one from OQMD.", "No lower state came from starting with parallel or opposed spins. The first, coarse run had moments, which died in the relaxation."]}, "run_times": {"relaxation_and_ground_state": ["The learned potential PET-MAD, first guess at the structure, which DFT may not use (9 atoms): 19 s on 4 vCPUs (AMD EPYC).", "Our DFT code, r²SCAN single point, 9 runs: from 10 s (9 atoms, 243 k-points, light settings) to 51 s (18 atoms, 100 k-points, spin-polarised, light settings) on 4 vCPUs (AMD EPYC), summing to 3.2 min.", "Our DFT code, r²SCAN single point, 2 runs (18 atoms, 100 k-points, spin-polarised, light settings): 27 to 43 s each on 16 vCPUs (AMD EPYC).", "Our DFT code, r²SCAN relaxation, 3 runs (9 atoms): from 18 s (576 k-points, 4 steps) to 25 s (243 k-points, spin-polarised, 6 steps) on 16 vCPUs (AMD EPYC), summing to 66 s.", "Our DFT code, r²SCAN single point with band energies (9 atoms, 288 k-points, bands at 157 k-points): 15 s on 16 vCPUs (AMD EPYC).", "Our DFT code, r²SCAN single point with density of states (9 atoms, 147 k-points, 1,176-point k-mesh for the density of states): 27 s on 4 vCPUs (AMD EPYC).", "Our DFT code, r²SCAN+SOC single point with density of states (9 atoms, 147 k-points, 1,176-point k-mesh for the density of states): 31 s on 16 vCPUs (AMD EPYC).", "Together these used 64 vCPU-minutes."]}}